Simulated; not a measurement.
{"formula": "C8H9CuF8N4Sb", "space_group": "P4/nmm", "property": "effective masses", "method": {"name": "r²SCAN+rVV10 without spin–orbit coupling or phonons, as the bare bands' conductivity masses, averaged over each edge's carriers at 300 K", "program": "The DFT code and BoltzTraP2 26.3.1"}, "notes": ["A carrier's mass is the harmonic mean over directions.", "The distance to the next band is the least at one k-point, among the states within 0.1 eV of the edge.", "The moments are held in their order, which a real crystal may have lost at 300 K. Another order, even of nearly the same energy, can halve or double a heavy mass.", "Values are capped at 50 mₑ. A heavier mass is only rough, and the interpolation's noise can make it far too light.", "The remaining notes are on the crystal's structure and ground state.", "Without a U, the gap in r²SCAN+rVV10 of a compound with moments on an open d shell can be several times too narrow.", "r²SCAN+rVV10 can choose the wrong magnetic order, or give one to a crystal that really has none."], "caution": "Some of these results are doubtful; see the notes after them.", "structure": {"origin_choice": 2, "cell": {"a": 9.603, "c": 6.79}, "sites": [["Cu", "2a", 0.75, 0.25, 0], ["Sb", "2c", 0.25, 0.25, 0.4369], ["C", "16k", 0.0326, 0.5694, 0.1649], ["N", "8g", 0.1013, 0.8987, 0], ["H", "2b", 0.75, 0.25, 0.5], ["H", "16k", 0.0607, 0.6248, 0.2976], ["F", "2c", 0.25, 0.25, 0.1586], ["F", "2c", 0.25, 0.25, 0.7157], ["F", "4f", 0.75, 0.25, 0.3333], ["F", "8i", 0.25, 0.0523, 0.4391]], "relaxed_in": "r²SCAN+rVV10", "starting_structure": "a measured one from the Crystallography Open Database"}, "values": {"electron_mass_mₑ": "over 50", "electron_masses_by_direction_mₑ": {"in the ab plane": 47, "along c": "over 50"}, "electron_density_of_states_mass_mₑ": 13, "effective_density_of_conduction_states_at_300_K_per_cm3": 1.2e+21, "conduction_bottom_at": "M", "distance_to_the_next_conduction_band_of_its_spin_eV": 0.27, "hole_mass_mₑ": 2.5, "hole_masses_by_direction_mₑ": {"in the ab plane": 5.5, "along c": 1.2}, "hole_density_of_states_mass_mₑ": 2.7, "effective_density_of_valence_states_at_300_K_per_cm3": 1.1e+20, "valence_top_at": "A", "distance_to_the_next_valence_band_of_its_spin_eV": 0.07}, "ground_state": {"method": "r²SCAN+rVV10", "program": "dft", "energy_above_hull_meV_per_atom": 200, "magnetic_order": "antiferromagnetic"}, "notes_on_the_results": {"notes": ["Electrons, whose edge lies at M: 47.0 mₑ in the ab plane and 140 along c, with a harmonic mean of 60. Their density-of-states mass, with all bands and valleys, is 13.0 mₑ. At the edge's own wavevector, the next band of its spin lies 0.66 eV higher. Among the states within 0.1 eV of the edge, that vertical distance falls to about 0.27 eV.", "HSE06 puts the conduction bottom at Γ, so the electrons' masses may differ from these.", "HSE06 puts the valence top at R, so the holes' masses may differ from these.", "The gap of these bands, 1.64 eV, is well under HSE06's, 3.67, but HSE06 can overstate the gaps of such compounds, so either may be the nearer."], "on_the_method": {"known_error": "We have no test on magnets or on bands as narrow as its electrons', whose masses depend strongly on the functional, and whose real carriers often hop as small polarons."}}, "run_times": {"this_property": ["r²SCAN+rVV10 single point with band energies, 5 runs (62 atoms, 72 k-points, spin-polarised): from 61 s (bands at 18 k-points) to 8.7 min (bands at 320 k-points) on 16 vCPUs (AMD EPYC), summing to 24 min.", "BoltzTraP2, band interpolation and Boltzmann transport (62 atoms, 8 bands, 185 irreducible k-points): 3 s on 4 vCPUs (Intel Xeon).", "Together these used 6.3 vCPU-hours."]}}